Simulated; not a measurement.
{"formula": "RbMo3Te3", "space_group": "P6_3/m", "property": "band gap", "method": {"name": "HSE06, without phonons or spin–orbit coupling, but for the values that name the coupling", "program": "dft", "known_error": "In our tests HSE06 closed several narrow gaps, of up to 0.3 eV, and an optical one of 0.75 eV. A zero can also be false where the real crystal has a lower symmetry."}, "notes": ["The calculation keeps the crystal's symmetry, so it could miss a gap that needs orbitals or charges to order, or atoms to pair."], "caution": "The crystal's structure or ground state is in some doubt; see the notes after the results.", "values": {"band_gap_eV": 0.0, "band_gap_with_spin_orbit_eV": 0.0}, "structure": {"cell": {"a": 9.854, "c": 4.59}, "sites": [["Rb", "2c", "1/3", "2/3", 0.25], ["Mo", "6h", 0.0264, 0.166, 0.25], ["Te", "6h", 0.3552, 0.299, 0.25]], "relaxed_in": "r²SCAN+rVV10", "starting_structure": "a calculated one from the Materials Project"}, "ground_state": {"method": "r²SCAN+rVV10", "program": "dft", "energy_above_hull_meV_per_atom": 0, "band_gap_eV": 0.0, "band_gap_with_spin_orbit_eV": 0.0, "magnetic_order": "none"}, "notes_on_the_results": {"notes": ["The valence and conduction bands overlap, by at least 0.04 eV.", "When HSE06 is made self-consistent with spin–orbit coupling, any gap is still under 0.05 eV.", "The remaining notes are on the crystal's structure and ground state.", "The ground state's bands, in r²SCAN+rVV10, touch or overlap only slightly, and that functional can close a real gap."]}, "run_times": {"this_property": ["HSE06 single point with band energies (14 atoms, 54 k-points, bands at 4 k-points): 43 s on 16 vCPUs (AMD EPYC).", "HSE06 single point (14 atoms, 54 k-points): 37 s on 16 vCPUs (AMD EPYC).", "HSE06+SOC single point with band energies (14 atoms, 54 k-points, bands at 1 k-point): 6.5 min on 16 vCPUs (AMD EPYC).", "Together these used 2.1 vCPU-hours."]}}